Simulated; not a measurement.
{"material": "amorphous Al₀.₅Ca₀.₅O₀.₉₁N₀.₂₃ on Si₃Ge", "family": "amorphous insulators on silicon, germanium and other cubic channels", "design": {"channel": "Si3Ge", "host": "Ca", "guest": "Al", "share": 0.5, "nitrogen": 0.2}, "what": "one cell of amorphous Al₀.₅Ca₀.₅O₀.₉₁N₀.₂₃", "formula": "Al29Ca29N13O53", "method": "Quenched from the melt with the learned potential PET-MAD, which also gave the vibrations, and relaxed with its cell in r²SCAN (our DFT code). The gap with vibrations is from one snapshot, so its difference from the gap at rest is noisy. A gap is at Γ. It passes over one filled level for every 20 anions, and up to as many empty ones that are spread over fewer than ten atoms. Our DFT code is version 0.2.0, and VASP is version 6.6.1, in our patched build r10. PET-MAD gives forces in two ways, as the gradient of its energy and by a quicker direct prediction, which needn't agree with it. This cell was quenched with the gradient, and the glasses in the method's own check against measurements with the direct forces. The optical permittivity is from r²SCAN in VASP.", "check_against_measurements": {"summary": "This method failed its check, against internal photoemission from one group on 12 channels and photoemission from seven groups on silicon. Between channels, a change in the insulator's conduction edge over the channel's valence edge was 0.68 eV off (root mean square), where 0.5 was allowed and predicting no change gives 0.70. A change of insulator was 0.69 eV off for electrons, against 0.64, and 0.87 for holes, against 0.92. Without silica, both were about twice as far off as predicting no change. Against internal photoemission, the conduction edges of insulators other than silica lay 0.5 eV too low on silicon, on average, and 0.5 eV too high on germanium. Barriers for holes were 0.7 eV too high on average, and Al₂O₃'s and HfO₂'s on silicon 0.9 to 2.3 eV too high. Nine of the alloy channels weren't compared, SiGe among them. The channel's gap, which the barrier for electrons subtracts, is unchecked, as are the density, the permittivity and the bonds.", "properties": {}}, "caveats": ["By our own rule, a cell is partly crystallised if its cations' strongest Bragg peak is over half a perfect crystal's. Glassy ones have 0.15 to 0.4 of it, and some lie between.", "The hybrid's gaps of these glasses can miss those of real films by about 2 eV either way. Silica's is 9.9 eV against a measured 8.9 (Afanas'ev and Stesmans, 2000)."], "quench_ps": 13.8, "partly_crystallised": false, "density_g_cm3": 2.849, "optical_permittivity_zz": 3.197, "gap_ev": {"r2scan": 2.661, "hse06": 3.484, "dielectric_dependent_pbe0": 4.702, "dielectric_dependent_pbe0_with_vibrations": 4.606}, "cations": {"Al": {"anions_around": 4.0, "median_bond_angstrom": 1.792}, "Ca": {"anions_around": 5.517, "median_bond_angstrom": 2.414}}, "largest_force_left_ev_angstrom": 0.049, "structure_from_learned_potential": {"lattice_angstrom": [[12.043, 0.0, 0.0], [0.0, 12.043, 0.0], [0.0, 0.0, 12.043]], "sites_fractional": [["Ca", 0.5147, 0.8987, 0.0132], ["O", 0.5869, 0.9745, 0.4209], ["Ca", 0.6766, 0.1279, 0.852], ["N", 0.8094, 0.4259, 0.5307], ["Al", 0.1305, 0.9727, 0.199], ["O", 0.9936, 0.5158, 0.211], ["O", 0.948, 0.8654, 0.8728], ["Al", 0.1021, 0.3918, 0.7778], ["Al", 0.8381, 0.7565, 0.6221], ["O", 0.1876, 0.8081, 0.4888], ["Ca", 0.9771, 0.972, 0.7056], ["O", 0.1229, 0.2788, 0.8679], ["Ca", 0.7818, 0.3334, 0.0907], ["Al", 0.8845, 0.7535, 0.9413], ["O", 0.6467, 0.784, 0.3852], ["Al", 0.1858, 0.1501, 0.8457], ["O", 0.8106, 0.6632, 0.5128], ["Ca", 0.0872, 0.6752, 0.7829], ["O", 0.5124, 0.656, 0.2644], ["Al", 0.463, 0.9136, 0.7183], ["O", 0.6396, 0.2756, 0.9821], ["O", 0.3034, 0.614, 0.1635], ["O", 0.3386, 0.9285, 0.6303], ["Al", 0.0715, 0.7316, 0.5413], ["O", 0.1149, 0.0218, 0.5675], ["O", 0.9037, 0.117, 0.4605], ["Al", 0.3164, 0.7978, 0.5626], ["Ca", 0.1407, 0.2439, 0.0556], ["N", 0.4489, 0.1957, 0.1213], ["N", 0.0367, 0.9704, 0.3276], ["O", 0.3033, 0.3575, 0.0856], ["Al", 0.3758, 0.2692, 0.9854], ["Al", 0.332, 0.7306, 0.816], ["O", 0.3237, 0.2625, 0.3241], ["O", 0.1201, 0.1903, 0.4173], ["O", 0.433, 0.4409, 0.2622], ["Al", 0.1095, 0.8415, 0.3638], ["Ca", 0.9405, 0.2059, 0.8581], ["O", 0.2936, 0.4975, 0.4792], ["N", 0.0682, 0.0588, 0.8637], ["Al", 0.0436, 0.067, 0.4462], ["O", 0.5072, 0.5438, 0.0541], ["Ca", 0.9852, 0.487, 0.9631], ["Ca", 0.6654, 0.5964, 0.9887], ["N", 0.1749, 0.3827, 0.6477], ["Ca", 0.3354, 0.5204, 0.9755], ["Ca", 0.862, 0.107, 0.263], ["O", 0.7576, 0.7115, 0.7333], ["Ca", 0.7441, 0.0755, 0.5517], ["O", 0.603, 0.2644, 0.7601], ["Al", 0.3317, 0.0838, 0.0966], ["O", 0.8723, 0.0487, 0.0198], ["Al", 0.3884, 0.315, 0.2022], ["Al", 0.8135, 0.7915, 0.1449], ["O", 0.8166, 0.0824, 0.7402], ["O", 0.9843, 0.784, 0.6437], ["O", 0.3554, 0.1322, 0.5327], ["N", 0.2956, 0.1417, 0.9553], ["O", 0.6351, 0.0492, 0.0278], ["Al", 0.1576, 0.4881, 0.5415], ["Al", 0.8852, 0.5991, 0.1533], ["O", 0.0873, 0.9287, 0.0647], ["O", 0.5887, 0.5319, 0.5811], ["O", 0.1602, 0.507, 0.8554], ["O", 0.2173, 0.7444, 0.9079], ["Al", 0.5525, 0.8408, 0.4921], ["Ca", 0.9343, 0.557, 0.4029], ["O", 0.4066, 0.8547, 0.842], ["N", 0.7442, 0.8207, 0.0016], ["O", 0.5291, 0.8928, 0.1988], ["Ca", 0.4842, 0.133, 0.4027], ["Ca", 0.3268, 0.4791, 0.7321], ["O", 0.2819, 0.7138, 0.6777], ["Al", 0.6541, 0.6582, 0.3032], ["Al", 0.5974, 0.1782, 0.0937], ["Al", 0.191, 0.2059, 0.2914], ["N", 0.4222, 0.355, 0.8704], ["O", 0.691, 0.2084, 0.2021], ["O", 0.0863, 0.6016, 0.5941], ["O", 0.9538, 0.3933, 0.7998], ["Ca", 0.4321, 0.1798, 0.7503], ["O", 0.0797, 0.4454, 0.4252], ["O", 0.2577, 0.1228, 0.7258], ["Al", 0.6335, 0.9089, 0.2917], ["Ca", 0.8449, 0.8286, 0.3906], ["O", 0.3479, 0.9402, 0.0767], ["Al", 0.2564, 0.0489, 0.603], ["Ca", 0.2406, 0.9358, 0.925], ["O", 0.1923, 0.8375, 0.2447], ["N", 0.9429, 0.7226, 0.0827], ["Ca", 0.3802, 0.8019, 0.2512], ["Ca", 0.8276, 0.5186, 0.7449], ["O", 0.8124, 0.5098, 0.0632], ["N", 0.7895, 0.6764, 0.2435], ["O", 0.8849, 0.3123, 0.2888], ["O", 0.5431, 0.0238, 0.7728], ["N", 0.5562, 0.8258, 0.641], ["O", 0.6263, 0.2228, 0.4768], ["O", 0.6591, 0.5304, 0.3742], ["O", 0.0127, 0.7363, 0.4048], ["Al", 0.4431, 0.562, 0.1792], ["Al", 0.7545, 0.9692, 0.0624], ["Al", 0.719, 0.5446, 0.5084], ["O", 0.416, 0.6147, 0.8288], ["Ca", 0.6495, 0.3471, 0.6102], ["N", 0.7704, 0.9293, 0.2182], ["Ca", 0.2154, 0.4813, 0.2906], ["O", 0.6565, 0.4831, 0.8366], ["O", 0.9218, 0.6313, 0.8662], ["N", 0.2083, 0.1012, 0.1874], ["O", 0.9662, 0.3208, 0.0667], ["O", 0.804, 0.8929, 0.5796], ["Al", 0.576, 0.362, 0.869], ["Al", 0.9901, 0.3682, 0.2073], ["O", 0.1251, 0.3221, 0.2287], ["Ca", 0.1396, 0.7398, 0.0871], ["Al", 0.9911, 0.9756, 0.9619], ["Ca", 0.9608, 0.3062, 0.4853], ["Ca", 0.7092, 0.3369, 0.356], ["Ca", 0.2616, 0.2866, 0.5077], ["Ca", 0.5762, 0.6466, 0.7241], ["Ca", 0.4641, 0.5574, 0.4337], ["Ca", 0.7068, 0.8941, 0.7517], ["O", 0.4176, 0.7778, 0.4561]]}, "structure_after_r2scan": {"lattice_angstrom": [[11.811, -0.056, 0.006], [-0.056, 12.253, -0.042], [0.006, -0.042, 11.98]], "sites_fractional": [["Ca", 0.5158, 0.8981, 0.0192], ["O", 0.6018, 0.9788, 0.4254], ["Ca", 0.6836, 0.125, 0.8602], ["N", 0.8085, 0.4253, 0.533], ["Al", 0.1291, 0.9745, 0.1963], ["O", 0.994, 0.5171, 0.208], ["O", 0.9431, 0.8659, 0.8681], ["Al", 0.0947, 0.3868, 0.7753], ["Al", 0.838, 0.7546, 0.6246], ["O", 0.1899, 0.8165, 0.4912], ["Ca", 0.9771, 0.9652, 0.6995], ["O", 0.1203, 0.2745, 0.863], ["Ca", 0.7783, 0.3391, 0.0999], ["Al", 0.8862, 0.7529, 0.9384], ["O", 0.6477, 0.7872, 0.3868], ["Al", 0.1891, 0.1516, 0.8337], ["O", 0.8081, 0.6612, 0.5159], ["Ca", 0.0905, 0.6677, 0.7794], ["O", 0.5099, 0.6562, 0.2707], ["Al", 0.4671, 0.9119, 0.7283], ["O", 0.641, 0.2744, 0.9867], ["O", 0.2983, 0.6141, 0.1671], ["O", 0.3352, 0.935, 0.6503], ["Al", 0.0773, 0.7311, 0.5409], ["O", 0.11, 0.0226, 0.5676], ["O", 0.8983, 0.1197, 0.4613], ["Al", 0.3183, 0.8102, 0.569], ["Ca", 0.1358, 0.243, 0.0514], ["N", 0.446, 0.199, 0.1193], ["N", 0.0348, 0.9731, 0.3279], ["O", 0.3014, 0.3576, 0.0825], ["Al", 0.3767, 0.2711, 0.9844], ["Al", 0.3328, 0.7264, 0.8169], ["O", 0.3241, 0.2664, 0.3241], ["O", 0.1153, 0.1923, 0.4155], ["O", 0.4332, 0.4437, 0.2567], ["Al", 0.1107, 0.8488, 0.3661], ["Ca", 0.9389, 0.1987, 0.8501], ["O", 0.2976, 0.4863, 0.4859], ["N", 0.0756, 0.0536, 0.8546], ["Al", 0.0402, 0.0699, 0.4464], ["O", 0.5053, 0.5559, 0.0518], ["Ca", 0.9817, 0.4852, 0.9639], ["Ca", 0.6673, 0.5981, 0.9812], ["N", 0.1573, 0.3757, 0.6397], ["Ca", 0.334, 0.5178, 0.9713], ["Ca", 0.8579, 0.1105, 0.2694], ["O", 0.7568, 0.7108, 0.7382], ["Ca", 0.7393, 0.0734, 0.5571], ["O", 0.6094, 0.2568, 0.765], ["Al", 0.33, 0.087, 0.09], ["O", 0.8725, 0.0493, 0.0101], ["Al", 0.3876, 0.3169, 0.2009], ["Al", 0.8146, 0.7923, 0.1437], ["O", 0.8186, 0.0777, 0.7415], ["O", 0.9877, 0.7771, 0.6459], ["O", 0.3439, 0.1074, 0.5013], ["N", 0.3012, 0.143, 0.9439], ["O", 0.6359, 0.0499, 0.0343], ["Al", 0.1552, 0.4823, 0.5371], ["Al", 0.8852, 0.6019, 0.1527], ["O", 0.086, 0.9284, 0.0609], ["O", 0.5857, 0.5294, 0.5817], ["O", 0.16, 0.4999, 0.8501], ["O", 0.2171, 0.7393, 0.9099], ["Al", 0.5574, 0.8487, 0.4951], ["Ca", 0.9358, 0.5632, 0.4007], ["O", 0.415, 0.8438, 0.8491], ["N", 0.7438, 0.8229, 0.0011], ["O", 0.5239, 0.8997, 0.2082], ["Ca", 0.487, 0.1286, 0.391], ["Ca", 0.3255, 0.4685, 0.7265], ["O", 0.2782, 0.7232, 0.6787], ["Al", 0.6553, 0.6608, 0.3077], ["Al", 0.597, 0.1777, 0.0968], ["Al", 0.1904, 0.2067, 0.2904], ["N", 0.4248, 0.3543, 0.8687], ["O", 0.6862, 0.2083, 0.2102], ["O", 0.0911, 0.6003, 0.5855], ["O", 0.9456, 0.3883, 0.8033], ["Ca", 0.4367, 0.1721, 0.769], ["O", 0.0771, 0.448, 0.417], ["O", 0.2599, 0.1484, 0.7044], ["Al", 0.6375, 0.9104, 0.2937], ["Ca", 0.8483, 0.8324, 0.3917], ["O", 0.3465, 0.947, 0.0712], ["Al", 0.2553, 0.0475, 0.599], ["Ca", 0.2399, 0.9321, 0.9216], ["O", 0.1932, 0.8441, 0.2448], ["N", 0.9434, 0.7225, 0.08], ["Ca", 0.3802, 0.8016, 0.264], ["Ca", 0.8287, 0.5167, 0.7423], ["O", 0.8086, 0.512, 0.0648], ["N", 0.7915, 0.6809, 0.2448], ["O", 0.883, 0.3152, 0.29], ["O", 0.5469, 0.0195, 0.7869], ["N", 0.559, 0.83, 0.644], ["O", 0.6193, 0.2259, 0.4826], ["O", 0.6614, 0.5317, 0.3731], ["O", 0.0156, 0.7402, 0.4045], ["Al", 0.4411, 0.5669, 0.1788], ["Al", 0.7573, 0.9695, 0.063], ["Al", 0.7188, 0.5418, 0.5097], ["O", 0.4112, 0.6076, 0.8197], ["Ca", 0.647, 0.3476, 0.6174], ["N", 0.7748, 0.9293, 0.2168], ["Ca", 0.217, 0.477, 0.2885], ["O", 0.6591, 0.4775, 0.8343], ["O", 0.9236, 0.63, 0.8657], ["N", 0.2041, 0.1047, 0.1821], ["O", 0.9634, 0.3245, 0.0681], ["O", 0.8095, 0.8905, 0.5848], ["Al", 0.5811, 0.3578, 0.8701], ["Al", 0.9906, 0.3713, 0.2091], ["O", 0.1253, 0.3208, 0.227], ["Ca", 0.1422, 0.7402, 0.0898], ["Al", 0.9926, 0.9754, 0.9548], ["Ca", 0.9639, 0.3099, 0.4873], ["Ca", 0.708, 0.3375, 0.3632], ["Ca", 0.2632, 0.2722, 0.5165], ["Ca", 0.5731, 0.6503, 0.7191], ["Ca", 0.4655, 0.5444, 0.4307], ["Ca", 0.7157, 0.8921, 0.7652], ["O", 0.4175, 0.7984, 0.4585]]}, "run_times": ["r²SCAN and HSE06 on the channel's crystal in our DFT code (8 atoms): 120 s on 16 vCPUs (Intel Xeon).", "melt and quench of the insulator on the channel with PET-MAD, 10 runs (239 atoms): 692 to 1,251 s each on 16 vCPUs (AMD EPYC, Intel Xeon).", "r²SCAN relaxation of the stack in our DFT code, 10 runs (239 atoms): 143 to 732 s each on 16 vCPUs (AMD EPYC, Intel Xeon).", "melt, quench and vibrations of the glass with PET-MAD, on its energy's gradient, 6 runs (124 atoms): 4,008 to 4,575 s each on 4 vCPUs (AMD EPYC).", "r²SCAN relaxation of the glass in our DFT code, 6 runs (124 atoms): 148 to 582 s each on 16 vCPUs (AMD EPYC, Intel Xeon).", "levels of the glass in our DFT code, once with HSE06 and twice with dielectric-dependent PBE0, 6 runs (124 atoms): 272 to 1,134 s each on 16 vCPUs (AMD EPYC, Intel Xeon)."]}